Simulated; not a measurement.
{"formula": "Al0.75Ti0.25N", "space_group": "P6_3mc", "property": "random alloy", "of": {"alloy": "Al1-xTixN", "x": 0.25}, "method": {"name": "r²SCAN on a special quasirandom cell of 64 atoms, at 0 K and without the entropy of mixing; the gap is HSE06's without spin–orbit coupling, from that cell's highest filled level to its lowest empty one", "program": "The DFT code, and icet 4.0 for the arrangement", "known_error": "We have no test on such magnets, and in our tests on 44 magnetic insulators of 3d metals HSE06 missed the measured gap by 0.7 eV on average."}, "notes": ["The gap is that of one small arrangement, whose outermost levels may lie on a few atoms, so it can differ in a larger cell.", "Without a U, r²SCAN's gap in a compound with moments on an open d shell can be several times too narrow, or missing.", "HSE06 can hold up the moments of an open d shell, and open a false gap in a compound that is really a metal, or make a real gap far too wide.", "The distances are means over each shared site's 4 nearest atoms.", "The formation energy is relative to fcc Al, ω-Ti (lower in r²SCAN than its usual form) and N₂ molecules.", "Our list of phases has no other structure of this formula, so none was compared."], "caution": "Some of these results are doubtful; see the notes after them.", "structure": {"cell": {"a": 3.193, "c": 4.906}, "sites": [[{"Al": 0.75, "Ti": 0.25}, "2b", "1/3", "2/3", 0], ["N", "2b", "1/3", "2/3", 0.3985]], "relaxed_in": "r²SCAN", "starting_structure": "one between the relaxed AlN and TiN, both begun in the structure of AlN, which is a measured one from the Crystallography Open Database"}, "values": {"band_gap_eV": 1.01, "mixing_energy_meV_per_atom": 177.6, "interaction_parameter_eV_per_shared_site": 1.894, "formation_energy_eV_per_atom": -1.503, "net_spin_moment_μB_per_atom": 0.03, "mean_sizes_of_spin_moments_in_atomic_spheres_μB": {"Ti": 0.19}, "density_g_per_cm3": 3.54, "volume_Å3_per_atom": 10.83, "volume_above_vegards_law_percent": 1.8, "mean_nearest_neighbour_distances_Å": {"Al–N": 1.89, "Ti–N": 2.03}}, "ground_state": {"method": "r²SCAN", "program": "dft", "energy_above_hull_meV_per_atom": 206}, "notes_on_the_results": {"notes": ["TiN relaxes far from this structure, into space group P6_3/mmc, and the mixing energy and Vegard's law are taken from that form.", "Among measured and predicted phases the hull is of AlN (P6_3mc) and TiN (Fm-3m), and lies 28 meV per atom below those end members.", "Neither end member was found to have moments, and the cell was started with parallel spins on Ti. Another cell, which was started without spin, gave a mixing energy of 178.1 meV per atom, at x = 0.25. No other start was tried, so a lower state may exist.", "Of its spins, 1 of the 4 on Ti ended against the net moment, and 1 of the 4 on Ti had turned over.", "The structure is the supercell's average, in AlN's symmetry, and the atoms lie up to 0.58 Å from its sites. A learned potential took the relaxation's first steps, and DFT finished it."]}, "run_times": {"this_property": ["r²SCAN single point, 7 runs (4 atoms): from 4 s (320 k-points, spin-polarised) to 7 s (900 k-points, spin-polarised, light settings) on 4 vCPUs, summing to 40 s.", "r²SCAN single point, 2 runs (64 atoms, 5×5×5 k-mesh): 2.0 min and 15 min (spin-polarised) on 16 vCPUs (AMD EPYC).", "r²SCAN relaxation, 8 runs (4 atoms): from 5 s (320 k-points, 5 steps) to 26 s (1,008 k-points, spin-polarised, 13 steps) on 4 vCPUs, summing to 99 s.", "r²SCAN relaxation, 3 runs: from 11 s (4 atoms, 5,776 k-points, 6 steps) to 8.1 min (64 atoms, 4×4×4 k-mesh, spin-polarised, 5 steps) on 16 vCPUs (AMD EPYC), summing to 11 min.", "r²SCAN single point with band energies, 3 runs (4 atoms): from 6 s (320 k-points, bands at 129 k-points) to 6 s (1,210 k-points, bands at 380 k-points) on 4 vCPUs, summing to 18 s.", "r²SCAN single point with band energies, 2 runs (64 atoms, 5×5×5 k-mesh, spin-polarised): 6.3 min (bands at 15 k-points) and 10 min (bands at 131 k-points) on 16 vCPUs (AMD EPYC).", "The learned potential PET-MAD, first guess at the structure, which DFT may not use (4 atoms): 10 s on 4 vCPUs (Intel Xeon).", "The learned potential PET-OMat, relaxations of the shaken end members, with the choice of their supercell (64 atoms): 25 s on 4 vCPUs (AMD EPYC).", "icet and the learned potential PET-OMat, search for a special quasirandom structure, and its relaxation to start DFT from (64 atoms): 26 s on 4 vCPUs (Intel Xeon).", "r²SCAN relaxation, unconverged (64 atoms, 4×4×4 k-mesh, spin-polarised, 6 steps): 12 min on 16 vCPUs (AMD EPYC).", "HSE06 single point with band energies (64 atoms, 12 k-points, bands at 3 k-points, spin-polarised): 4.7 min on 32 vCPUs (AMD EPYC).", "Together these used 18 vCPU-hours.", "Its runs, timed or not, include those on its pure end members."]}}